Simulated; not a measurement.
{"formula": "C7H8ClNO", "space_group": "P2_1/c", "property": "relaxed structure and formation energy", "method": {"name": "r²SCAN+rVV10", "program": "dft", "known_error": "On molecular and organic crystals with hydrogen in our tests, none with a Hubbard U, it put 14 formation energies 0.1 eV per atom below their measured enthalpies, and made volumes 5% too small, on average. Its competing phases and elements may have used any of our builds. Put on one zero, their energies agreed within 0.13 meV per atom in nine of ten, but about one magnetic run in fifty ended in another state."}, "notes": ["The hull is built from a list of measured and predicted phases of these elements, in the same method. Most of those were relaxed by a learned potential and then loosely by DFT, which in a few left the potential's cell as it was.", "The formation energy leaves out zero-point energy, which matters with so much hydrogen, and in our tests those of compounds rich in N–H bonds lay 0.06 to 0.19 eV per atom below their measured enthalpies.", "The cohesive energy is relative to free atoms, and not to free molecules.", "An organic compound can lie far above the hull and still keep, since its bonds change only over high barriers.", "The groups are judged by their atoms' distances, and leave out bonds to metals.", "A label such as C1 counts that element's sites, in the structure's order.", "The formation energy is relative to graphite, H₂ molecules, O₂ molecules, N₂ molecules and Cl₂ molecules.", "Our list of phases has no other structure of this formula, so none was compared.", "In a crystal of molecules, the gap in r²SCAN+rVV10 was typically 35 to 45% narrower than by G₀W₀ in our tests."], "values": {"formation_energy_eV_per_atom": -0.229, "energy_above_hull_meV_per_atom": 220, "cohesive_energy_eV_per_atom": 4.76, "band_gap_eV": 2.54, "gap_is_direct": false, "least_direct_gap_eV": 2.55, "density_g_per_cm3": 1.47, "volume_Å3_per_atom": 9.86, "magnetic_order": "none", "covalent_groups_of_non_metals_per_formula_unit": {"C7H8NO": 1}, "dimensions_of_bonding": 0, "is_polar": false, "nearest_neighbours_Å": {"H–N": 1.05, "C–H": 1.08, "C–O": 1.22, "C–C": 1.37, "H–Cl": 2.0}, "neighbours": {"C1": "3 H (2 at 1.09 and 1 at 1.10 Å) and 1 C at 1.49 Å", "C2": "1 O at 1.22 Å and 2 C at 1.49 and 1.51 Å", "C3 and C7": "1 H at 1.08 to 1.09 Å and 2 C at 1.37 to 1.40 Å (C–C–C 119°)", "C4": "3 C (1 at 1.39, 1 at 1.40 and 1 at 1.51 Å)", "C5 and C6": "1 H at 1.08 Å, 1 N at 1.34 Å and 1 C at 1.37 to 1.38 Å (N–C–C 119 to 120°)", "H1, H2, H3, H4, H5, H6 and H8": "1 C at 1.08 to 1.10 Å", "H7": "1 N at 1.05 Å, facing 1 Cl at 2.00 Å (N–H···Cl 159°)", "O": "1 C at 1.22 Å", "N": "1 H at 1.05 Å and 2 C at 1.34 Å (C–N–C 123°)", "Cl": "1 H at 2.00 Å"}, "lowest_mixture_of_other_formulas": [{"formula": "C", "share_of_atoms": 0.361}, {"formula": "NH4Cl", "space_group": "P-43m", "share_of_atoms": 0.333, "formation_energy_eV_per_atom": -0.706, "structure_is_from": "the Materials Project"}, {"formula": "H2O", "space_group": "R-3", "share_of_atoms": 0.167, "formation_energy_eV_per_atom": -1.067, "structure_is_from": "the Materials Project"}, {"formula": "CH4", "space_group": "I-43m", "share_of_atoms": 0.139, "formation_energy_eV_per_atom": -0.258, "structure_is_from": "the Materials Project"}], "energy_above_that_mixture_meV_per_atom": 220}, "structure": {"cell": {"a": 8.291, "b": 6.751, "c": 13.052, "beta": 103.61}, "sites": [["C", "4e", 0.003, 0.1396, 0.3851], ["C", "4e", 0.1874, 0.1295, 0.4206], ["C", "4e", 0.2158, 0.0896, 0.232], ["C", "4e", 0.2881, 0.1198, 0.3387], ["C", "4e", 0.3164, 0.0755, 0.1617], ["C", "4e", 0.4456, 0.6226, 0.201], ["C", "4e", 0.4601, 0.1355, 0.3724], ["H", "4e", 0.0379, 0.7238, 0.1876], ["H", "4e", 0.043, 0.4876, 0.1308], ["H", "4e", 0.0483, 0.7003, 0.0519], ["H", "4e", 0.0825, 0.0766, 0.2019], ["H", "4e", 0.2712, 0.0462, 0.0781], ["H", "4e", 0.3118, 0.6329, 0.1823], ["H", "4e", 0.438, 0.5906, 0.3545], ["H", "4e", 0.4804, 0.6596, 0.0455], ["O", "4e", 0.2591, 0.121, 0.5132], ["N", "4e", 0.4811, 0.0948, 0.1969], ["Cl", "4e", 0.2268, 0.6144, 0.4033]], "relaxed_in": "r²SCAN+rVV10", "before_relaxation": {"source": "a measured one from the Crystallography Open Database", "space_group": "P2_1/c", "cell": {"a": 8.442, "b": 7.117, "c": 13.162, "beta": 103.76}, "sites": [["C", "4e", 0.0072, 0.1366, 0.3773], ["C", "4e", 0.1872, 0.1241, 0.413], ["C", "4e", 0.2237, 0.0931, 0.2278], ["C", "4e", 0.2897, 0.1192, 0.3337], ["C", "4e", 0.3241, 0.0846, 0.1602], ["C", "4e", 0.4484, 0.6253, 0.202], ["C", "4e", 0.4572, 0.1366, 0.3684], ["H", "4e", 0.0214, 0.7342, 0.1742], ["H", "4e", 0.0354, 0.5188, 0.1529], ["H", "4e", 0.0382, 0.6649, 0.0642], ["H", "4e", 0.1115, 0.0814, 0.2027], ["H", "4e", 0.2801, 0.0682, 0.0889], ["H", "4e", 0.3356, 0.6353, 0.1792], ["H", "4e", 0.435, 0.607, 0.352], ["H", "4e", 0.4953, 0.6558, 0.061], ["O", "4e", 0.256, 0.1171, 0.5051], ["N", "4e", 0.4839, 0.0998, 0.1964], ["Cl", "4e", 0.2362, 0.6178, 0.407]]}}, "measured": ["Measured at 298 K: a = 8.442 Å, b = 7.117 Å, c = 13.162 Å and β = 103.76° (Acta Crystallographica E, 2005; COD 2205521). The relaxed volume is 7.6% smaller. In the measured cell, the relaxed fractional coordinates put every atom but H within 0.12 Å of its measured place, and every H within 0.39 Å. A measured place of H is often rough, above all where it was found with X-rays, which hardly see H and put it too near the atom that it is bonded to."], "notes_on_the_results": {"notes": ["DFT reaches this structure both by itself and after a learned potential has taken the relaxation's first steps. No distortion of lower symmetry was looked for, except any that an order of spins or orbitals brings, so the crystal may be unstable against one.", "Its volume ends 8% smaller than in the measured structure from which it began. The calculation leaves out thermal and zero-point expansion.", "The strongest bonds, judged by their lengths, form separate C₇H₈ON groups and single Cl atoms, and the shortest contact between those is H–Cl at 2.00 Å. Between atoms other than H it is C–O at 2.78 Å.", "No moments survive from a start with parallel spins.", "The band gap is indirect, from a point near k = (0.4, 0, −0.6) to a point near k = (0.5, 0.2, 0). At their nearest, the two edges' k-points lie 0.27 Å⁻¹ apart. The least direct gap lies at the zone-boundary point k = (0.5, 0, 0). Here k is in the reciprocal axes of the conventional cell."]}, "run_times": {"relaxation_and_ground_state": ["The learned potential PET-MAD, first guess at the structure, which DFT may not use (72 atoms): 38 s on 4 vCPUs (AMD EPYC).", "r²SCAN+rVV10 single point, 2 runs (72 atoms, 12 k-points, spin-polarised): 16 s each on 16 vCPUs (Intel Xeon).", "r²SCAN+rVV10 relaxation, 5 runs (72 atoms): from 10 s (12 k-points, 7 steps) to 51 s (12 k-points, 9 steps) on 16 vCPUs, summing to 1.9 min.", "r²SCAN+rVV10 single point with band energies, 3 runs (72 atoms, 18 k-points): from 16 s (bands at 10 k-points) to 29 s (bands at 53 k-points) on 16 vCPUs (Intel Xeon), summing to 65 s.", "Together these used 59 vCPU-minutes."]}}